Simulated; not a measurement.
{"formula": "ErPtIn", "space_group": "P-62m", "property": "relaxed structure and formation energy", "method": {"name": "r²SCAN", "program": "our DFT code", "known_error": "On compounds of trivalent lanthanides with 4f in the core in our tests, it missed measured volumes by 1.5% and five formation enthalpies by 0.1 eV per atom on average. Its competing phases and elements may have used one too. Put on one zero, their energies agreed within 0.13 meV per atom in nine of ten, but about one magnetic run in fifty ended in another state."}, "notes": ["The values with spin–orbit coupling rest on a further run, with no atom moved. All the others leave it out. In our tests on six compounds, our DFT code and VASP differed by 0.01 eV per atom on average in the coupling's effect on the formation energy. The coupling's change in the states at the Fermi level is from a coarse mesh of k-points, which in our tests left it up to 0.06 per eV per atom off.", "The hull is built from a list of measured and predicted phases of these elements, in the same method. Most of those were relaxed by a learned potential and then loosely by DFT, which in a few left the potential's cell as it was.", "The states at the Fermi level are averaged over about 0.1 eV.", "A label such as Pt1 counts that element's sites, in the structure's order.", "The formation energy is relative to hcp Er (taken without spin, though weak 5d moments would lower it by about 20 meV per atom), fcc Pt and tetragonal In.", "Er is calculated as trivalent, with its 4f electrons held in the core, so their moment and levels are left out. Its PAW file is pslibrary's, regenerated with an added f projector that was set by agreement with VASP.", "Holding 4f in the core leaves false steps in formation energy from one lanthanide to the next. The energy above the hull mostly cancels these steps. A frozen 4f shell overstates the lanthanides' contraction. In our r²SCAN tests against measured cells, insulators' volumes were typically 2% too large with Pr or Nd and 1 to 2% too small with Dy to Tm, against 0.5% too large with Y, La or Lu.", "Its values with spin–orbit coupling are our DFT code's without it, plus the changes that VASP finds in r²SCAN, since our DFT code can't add it with our PAW files that hold 4f electrons in the core."], "caution": "Some of these results are doubtful; see the notes after them.", "values": {"formation_energy_eV_per_atom": -1.144, "energy_above_hull_meV_per_atom": 0, "band_gap_eV": 0.0, "states_at_fermi_level_per_eV_per_atom": 0.76, "unenhanced_sommerfeld_coefficient_mJ_per_K2_per_mol_of_atoms": 1.78, "density_g_per_cm3": 12.5, "volume_Å3_per_atom": 21.13, "magnetic_order_without_4f_moments": "none", "formation_energy_with_spin_orbit_eV_per_atom": -1.132, "band_gap_with_spin_orbit_eV": 0.0, "states_at_fermi_level_with_spin_orbit_per_eV_per_atom": 0.69, "dimensions_of_bonding": 3, "is_polar": false, "nearest_neighbours_Å": {"Pt–In": 2.75, "Er–Pt": 2.99}, "neighbours": {"Er": "5 Pt (4 at 2.99 and 1 at 3.08 Å) and 6 In (2 at 3.16 and 4 at 3.31 Å)", "Pt1": "6 In at 2.75 Å and 3 Er at 3.08 Å", "Pt2": "3 In at 2.84 Å and 6 Er at 2.99 Å", "In": "4 Pt (2 at 2.75 and 2 at 2.84 Å) and 6 Er (2 at 3.16 and 4 at 3.31 Å)"}, "shortest_distances_of_other_pairs_Å": {"In–In": 3.44, "Er–Er": 3.8, "Pt–Pt": 3.8}, "lowest_mixture_of_other_formulas": [{"formula": "Er2Pt2In", "space_group": "P4/mbm", "share_of_atoms": 0.556, "formation_energy_eV_per_atom": -1.238, "structure_is_by_analogy": true}, {"formula": "Er3Pt2In4", "space_group": "P-6", "share_of_atoms": 0.333, "formation_energy_eV_per_atom": -0.974, "structure_is_by_analogy": true}, {"formula": "PtIn2", "space_group": "Fm-3m", "share_of_atoms": 0.111, "formation_energy_eV_per_atom": -0.608, "structure_is_from": "the Materials Project"}], "energy_above_that_mixture_meV_per_atom": -64}, "measured": ["Measured at an unlisted temperature: a = 7.569 Å and c = 3.790 Å (Ferro et al., Zeitschrift für anorganische und allgemeine Chemie 410, 219, 1974; COD 1524356). The relaxed volume is 1.1% larger. In the measured cell, the relaxed fractional coordinates put every atom within 0.13 Å of its measured place. One In atom's 2 nearest In in the measured crystal lie at a mean of 3.21 Å, and in the relaxed one the same atoms lie at a mean of 3.44 Å. One Pt atom's 6 nearest In in the measured crystal lie at a mean of 2.65 Å, and in the relaxed one the same atoms lie at a mean of 2.75 Å. Either the calculation or the measurement may be at fault, since published coordinates are often much less sure than the cell.", "The measured magnetic order is ferromagnetic, at low temperature (quoted by Baran et al., Journal of Magnetism and Magnetic Materials, 2010). The calculation holds the 4f electrons of Er in the core, and so leaves out their moments.", "The measured Curie temperature is 8.5 K, where another study found 13 K (quoted by Baran et al., Journal of Magnetism and Magnetic Materials, 2010). The calculation holds the 4f electrons of Er in the core, and so leaves out their moments.", "A real order can be non-collinear, or repeat over a longer distance than any of the few arrangements that are calculated.", "Measured: volume 20.89 Å³/atom (diffraction)."], "structure": {"cell": {"a": 7.597, "c": 3.804}, "sites": [["Er", "3f", 0.4054, 0, 0], ["Pt", "1a", 0, 0, 0], ["Pt", "2d", "1/3", "2/3", 0.5], ["In", "3g", 0.7382, 0, 0.5]], "relaxed_in": "r²SCAN", "before_relaxation": {"source": "a measured one from the Crystallography Open Database", "space_group": "P-62m", "cell": {"a": 7.569, "c": 3.79}, "sites": [["Er", "3f", 0.415, 0, 0], ["Pt", "1a", 0, 0, 0], ["Pt", "2d", "1/3", "2/3", 0.5], ["In", "3g", 0.755, 0, 0.5]]}}, "notes_on_the_results": {"notes": ["DFT reaches this structure both by itself and after a learned potential has taken the relaxation's first steps. No distortion of lower symmetry was looked for, except any that an order of spins or orbitals brings, so the crystal may be unstable against one.", "Learned potentials relaxed some other structures of this formula and put them higher, and DFT didn't calculate them, so one may still be lower. The nearest is in space group Pnma, and is estimated to lie about 20 meV per atom higher.", "The relaxed crystal is itself among the listed phases, one from the Materials Project, and the Materials Project or the COD lists a sample in its space group.", "No lower state came from starting with parallel or opposed spins."]}, "run_times": {"relaxation_and_ground_state": ["Our DFT code, r²SCAN single point, 12 runs: from 11 s (9 atoms, 250 k-points, light settings) to 44 s (18 atoms, 5×5×5 k-mesh, spin-polarised, light settings) on 4 vCPUs (AMD EPYC), summing to 4.0 min.", "Our DFT code, r²SCAN single point, 3 runs (18 atoms, spin-polarised, light settings): from 31 s (5×5×5 k-mesh) to 35 s (180 k-points) on 16 vCPUs (AMD EPYC), summing to 99 s.", "Our DFT code, r²SCAN relaxation, 2 runs (9 atoms): 17 s (112 k-points, 4 steps) and 34 s (250 k-points, 7 steps) on 4 vCPUs (AMD EPYC).", "Our DFT code, r²SCAN relaxation (9 atoms, 637 k-points, 5 steps): 26 s on 16 vCPUs (AMD EPYC).", "Our DFT code, r²SCAN single point with band energies (9 atoms, 270 k-points, bands at 128 k-points): 14 s on 16 vCPUs (AMD EPYC)."]}}